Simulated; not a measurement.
{"formula": "Cs6Au2HCl3", "space_group": "C2/m", "property": "Mössbauer parameters", "of": {"nucleus": "197Au"}, "method": {"name": "r²SCAN+rVV10", "program": "dft", "known_error": "Those of linear gold(I) were 11 to 38% too small, and those of square-planar gold(III) up to 1.9 mm/s off, most of all where the measured one is near zero."}, "notes": ["Spin–orbit coupling is left out, which can move the gradients at and beside Au. In our tests it moved some heavy elements' by next to nothing, and Bi's in Bi₂Se₃ by over half.", "The line was fitted to shifts from −1.47 to +2.45 mm/s, so one outside that range may be further off.", "The remaining notes are on the crystal's structure and ground state.", "In our tests on compounds of Rh, Ir, Pd, Pt or Au with oxygen or a halogen, the gap in r²SCAN+rVV10 was typically 30 to 50% narrower than HSE06's, which may itself be too wide."], "values": {"sites": {"Au": {"isomer_shift_mm_per_s": null, "quadrupole_splitting_mm_per_s": -0.03, "Vzz_1e21_V_per_m2": -0.29, "asymmetry": 0.45, "Vzz_axis": "along c"}}}, "structure": {"cell": {"a": 8.466, "b": 14.643, "c": 8.505, "beta": 109.44}, "sites": [["Cs", "4i", 0.2281, 0, 0.748], ["Cs", "8j", 0.24, 0.1573, 0.2497], ["Au", "4g", 0, 0.3351, 0], ["H", "2a", 0, 0, 0], ["Cl", "2d", 0, 0.5, 0.5], ["Cl", "4h", 0, 0.1736, 0.5]], "relaxed_in": "r²SCAN+rVV10", "starting_structure": "a calculated one from the Alexandria database"}, "ground_state": {"method": "r²SCAN+rVV10", "program": "dft", "energy_above_hull_meV_per_atom": 70, "magnetic_order": "none"}, "notes_on_the_results": {"notes": ["The parameters are for atoms at rest. Velocities are for the γ ray of 77.3 keV. The splitting has the sign of eQVzz, for the ground level's tabulated quadrupole moment Q of +547 mb (Stone, IAEA, INDC(NDS)-0833, 2021).", "At Au the isomer shift comes out as +9.08 mm/s.", "By Löwdin's projections in the DFT code, Au's d orbitals hold 9.82 electrons, and dxy + dx²−y² − (dxz + dyz)/2 − dz² is 0.00, with z along the axis of Vzz. These counts move charge from anions to cations, so they compare only between sites with like neighbours, and to about 0.03 electron. A positive imbalance makes Vzz more positive, but uneven p orbitals, which aren't counted, often outweigh it.", "The isomer shift is against a source in Pt, from the density at the nucleus by a straight line that is fitted to the measured shifts of 12 sites. It misses those by nearly a fifth of their range, so the shift isn't given as a value."]}, "run_times": {"this_property": ["r²SCAN+rVV10 single point with electric field gradients (12 atoms, 84 k-points): 25 s on 4 vCPUs (Intel Xeon).", "r²SCAN+rVV10 single point (12 atoms, 84 k-points): 11 s on 16 vCPUs (AMD EPYC).", "Together these used 4.6 vCPU-minutes."]}}